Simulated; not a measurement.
{"formula": "AuSn", "space_group": "P2_1/m", "property": "surface energy and work function", "of": {"face": "(1 1 0)", "termination": "AuSn, with AuSn at 0.37 Å beneath it as cut"}, "method": {"name": "r²SCAN on a slab", "program": "dft", "known_error": "In our r²SCAN tests, work functions were 0.2 eV too low on average and up to 0.7 (37 faces of 16 crystals), and five elements' mean surface energies within 21% of measurement; compounds' are untested."}, "notes": ["The surface stress is rough: in our test on one face of a metal, it went from 0.8 to 1.9 N/m with the mesh and the thickness.", "The cut breaks 12.7 Au–Sn (2.87 to 2.92 Å) and 3.2 Au–Au (3.05 Å) bonds per nm², for the two new faces together.", "The slab is bare and stoichiometric. A learned potential (PET-OMat) chose its cut and starting positions, from which r²SCAN relaxed it, with its middle held. A reconstruction may have been missed, and no other thickness was tried.", "The values leave out spin–orbit coupling."], "values": {"surface_energy_J_per_m2": 0.42, "work_function_eV": 4.37, "tensile_surface_stress_averaged_over_directions_N_per_m": 1.8, "outer_atoms_move_out_from_slab_middle_A": {"Sn": -0.06, "Au": -0.06}}, "structure": {"cell": {"a": 4.292, "b": 3.77, "c": 5.617, "beta": 103.13}, "sites": [["Au", "2e", 0.1748, 0.25, 0.2002], ["Sn", "2e", 0.3073, 0.25, 0.7134]], "relaxed_in": "r²SCAN", "starting_structure": "a calculated one from the Alexandria database", "slab": {"atoms": 24, "thickness_A": 16.8, "surface_cell": {"a": 5.62, "b": 5.71, "gamma": 99.8}}}, "ground_state": {"method": "r²SCAN", "program": "dft", "energy_above_hull_meV_per_atom": 34, "magnetic_order": "none"}, "notes_on_the_results": {"notes": ["The remaining notes are on the crystal's structure and ground state.", "The crystal lies 34 meV per atom above another structure of this formula, a measured one (COD 1510301) in space group P6_3/mmc."]}, "run_times": {"this_property": ["The learned potential PET-OMat, first guess at the structure, which DFT may not use (4 atoms): 13 s on 4 vCPUs (AMD EPYC).", "The learned potential PET-OMat, screening and relaxations of candidate slabs, 3 runs (at most 112 atoms): from 32 s (1 face) to 1.8 min (13 faces) on 16 vCPUs, summing to 3.4 min.", "r²SCAN relaxation in a fixed cell, 4 runs (cell with vacuum): from 17 s (16 atoms, 70 k-points, 4 steps) to 89 s (24 atoms, 49 k-points, 5 steps) on 16 vCPUs, summing to 2.7 min.", "r²SCAN single point, 7 runs: from 12 s (12 atoms, 195 k-points, cell with vacuum) to 85 s (24 atoms, 100 k-points, cell with vacuum) on 16 vCPUs, summing to 4.0 min.", "Together these used 2.7 vCPU-hours.", "These runs were for 4 cuts of its faces together."]}}